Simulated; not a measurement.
{"formula": "K2LiZnF6", "space_group": "Fm-3m", "property": "Bader charges", "method": {"name": "r²SCAN, with Bader's analysis of the density", "program": "our DFT code", "known_error": "In our tests on over 100 crystals, our DFT code's and VASP's mean charges of an element differed by 0.01 e in the median, and by about 0.3 e at most, in perchlorates, where our DFT code's match a calculation with all the electrons."}, "notes": ["A Bader charge is not an oxidation state: in a salt it's usually smaller, and in an alloy it also counts how the atoms share the space.", "Our own script averages the atoms' charges, and gives any maximum of the density on a bond between two like atoms of a non-metal or metalloid to those atoms.", "Electrons between the atoms, as in an electride, count as an atom's unless the density has a maximum there.", "The remaining notes are on the crystal's structure and ground state.", "Without a U, r²SCAN can turn an insulating oxide or halide with moments into a metal.", "r²SCAN can give a metal moments that are too large, or that the real one lacks, and can choose the wrong order."], "caution": "The crystal's structure or ground state is in some doubt; see the notes after the results.", "values": {"mean_charges_e": {"K": 0.9, "Li": 0.92, "Zn": 1.69, "F": -0.73}, "mean_basin_volumes_Å3": {"K": 17.0, "Li": 3.0, "Zn": 7.3, "F": 13.5}}, "structure": {"cell": {"a": 7.944}, "sites": [["K", "8c", 0.25, 0.25, 0.25], ["Li", "4a", 0, 0, 0], ["Zn", "4b", 0.5, 0.5, 0.5], ["F", "24e", 0.2557, 0, 0]], "relaxed_in": "r²SCAN", "starting_structure": "a calculated one from the Alexandria database"}, "ground_state": {"method": "r²SCAN", "program": "our DFT code", "energy_above_hull_meV_per_atom": 0, "magnetic_order": "ferromagnetic"}, "notes_on_the_results": {"notes": ["The remaining notes are on the crystal's structure and ground state.", "The Zn ions lie on a symmetry axis and, by a rough count from the net moment, may have their d level partly filled. Uniform strains that split it led to no clearly lower state, but no run started from a Jahn–Teller distortion that alternates from ion to ion. So r²SCAN could have missed a gap that needs such a distortion, or an order of the orbitals or charges."]}, "run_times": {"this_property": ["Our DFT code, r²SCAN single point with Bader charges (10 atoms, 1,024 k-points, spin-polarised): 40 s on 4 vCPUs (Intel Xeon)."]}}